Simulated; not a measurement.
{"formula": "In2MoO6", "space_group": "P4_2/mnm", "property": "point defect", "of": {"defect": "O vacancy", "site": ["O", "4f", 0.2827, 0.2827, 0]}, "method": {"name": "DD-RSH-CAM supercell at one k-point, with the atoms held where r²SCAN left them after a search in PBEsol, and corrected for its size", "program": "VASP 6.6.1, with our DFT code for the band gap and the permittivities, and pydefect 0.10.1 for the correction", "known_error": "Seven anion vacancies' levels were 0.2 eV from measured ones on average."}, "notes": ["Charges from +2 to −2 were calculated, in a supercell of 72 atoms whose images lie 9.6 Å apart. There, at one mean-value k-point, away from Γ, VASP relaxed twelve defect structures with PBEsol, and then, with r²SCAN, the best at each charge that the defect held. A relaxation stops, often at its first step in the second functional, once it is predicted to gain under 4 meV more in the first or 8 meV in the second, and that gain is counted. One that runs out of steps may have up to 50 meV left. The size correction (after Kumagai and Oba) uses a static permittivity of 38 to 40 by axis. Of two sites it is on the one that is lowest at a charge of +2, by 0.36 eV in PBEsol. Its other charges were started only there, and on another site its levels may differ.", "The remaining notes are on the crystal's structure and ground state.", "The gap in r²SCAN is typically 20 to 30% too narrow, by our tests."], "caution": "Some of these results are doubtful; see the notes after them.", "structure": {"cell": {"a": 4.815, "c": 9.549}, "sites": [["In", "4e", 0, 0, 0.3354], ["Mo", "2a", 0, 0, 0], ["O", "4f", 0.2827, 0.2827, 0], ["O", "8j", 0.3118, 0.3118, 0.3505]], "relaxed_in": "r²SCAN", "starting_structure": "a calculated one from the Alexandria database"}, "values": {"host_band_gap_eV": 3.11, "stable_charges": [2, 1, 0], "further_charges_may_be_stable": true, "transition_levels": [{"charges": "+2/+1", "above_valence_band_eV": 2.5, "below_conduction_band_eV": 0.61}, {"charges": "+1/0", "above_valence_band_eV": null, "below_conduction_band_eV": null}]}, "ground_state": {"method": "r²SCAN", "program": "our DFT code", "energy_above_hull_meV_per_atom": 79, "magnetic_order": "none"}, "notes_on_the_results": {"notes": ["VASP then ran DD-RSH-CAM on two of the defect's structures and on the perfect cell, with the atoms held. Those are the states that were stable in r²SCAN or might become so, and the hybrid hasn't tested any other charge. The valence-band top is the perfect cell's highest level, moved by r²SCAN's step from its k-point to the true top, and the gap of 3.1 eV is DD-RSH-CAM's by our DFT code. DD-RSH-CAM's share of exact exchange falls from 100% at short range to 17% at long range, which is the inverse of the crystal's electronic permittivity, and is half way between at 0.3 Å. Where a band edge is made of d levels whose shell isn't full, DD-RSH-CAM's gap can be far too wide: by 1 to 3 eV in the monoxides from MnO to NiO (Liu et al., 2020, J. Phys.: Condens. Matter 32, 015502). In our tests it is 0.7 eV too wide in TiO₂, whose shell is empty, and in LiCoO₂, whose cobalt has no moment, it is 6.5 eV where HSE06 gives 4.2.", "As the Fermi level rises through the gap, the defect's charge goes from +2 to +1, then 0. (+2/+1) lies 2.50 eV above the valence-band top and 0.61 eV below the conduction-band bottom. (+1/0) isn't settled: at a charge of 0, a further electron may well be held like the one before it, but this method can't show by how much. It isn't known whether the defect can turn negative.", "Counting from the valence-band top, the study from r²SCAN's energies, in HSE06's gap of 2.3 eV, has (+2/+1) at 2.00 eV; (+1/0) not settled. That puts (+2/+1) 0.31 eV below HSE06's conduction-band bottom. That study's energy at a charge of +1 isn't plain r²SCAN's, whose self-interaction tends to spread a carrier. The trapped electron's energy is taken from its orbital, as calculated in the same structure without that carrier.", "At a charge of +2, its nearest Mo (at first 1.93 Å away) moves about 0.3 Å outwards, and its 2 nearest In (at first 2.16 Å away) move about 0.2 Å outwards. At a charge of +1, with one unpaired electron and 85% of the atoms' spin on one Mo, its nearest Mo (at first 1.93 Å away) moves about 0.35 Å outwards, and its 2 nearest In (at first 2.16 Å away) move about 0.2 Å outwards.", "At a charge of +1, DD-RSH-CAM leaves a force of 0.8 eV/Å, net of any in the perfect cell, on an atom, so that state might gain up to some tenths of an eV by relaxing. With self-interaction taken out, the study in r²SCAN traps an electron 0.31 eV from the conduction-band bottom, at a charge of +1. Methods can differ by half an eV or more on such a carrier, even on one structure."]}, "run_times": {"this_property": ["Our DFT code, r²SCAN DFPT permittivity and Born charges with their ground state (18 atoms, 100 k-points, further k-points of its own for the field's response): 36 s on 16 vCPUs (AMD EPYC).", "Our DFT code, RPA@r²SCAN dielectric matrix at one q-point with its ground state (18 atoms, 4 k-points, 923 empty bands, 150 eV screening cutoff): 24 s on 16 vCPUs (AMD EPYC).", "Our DFT code, DD-RSH-CAM single point (18 atoms, 64 k-points): 58 s on 16 vCPUs (AMD EPYC).", "Our DFT code, r²SCAN single point (18 atoms, 75 k-points): 8 s on 4 vCPUs (Intel Xeon 6975P-C).", "Our DFT code, HSE06 single point (18 atoms, 64 k-points): 39 s on 16 vCPUs (AMD EPYC).", "Our DFT code, r²SCAN single point with band energies (18 atoms, 108 k-points, bands at 4 k-points): 12 s on 4 vCPUs (AMD EPYC).", "Our DFT code, r²SCAN DFPT Γ-point phonons, permittivity and Born charges with their ground state (18 atoms, 100 k-points, further k-points of its own for the field's response): 76 s on 16 vCPUs (AMD EPYC).", "pydefect, finite-size charge corrections, 17 runs: 2 to 6 s each on 4 vCPUs, summing to 48 s.", "Its runs, timed or not, include those on the perfect crystal, and the semilocal search for the defect's structures."]}}